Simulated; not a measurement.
{"series": "Core levels of the products of the adsorption of the compounds MEt3 on bare amorphous InGaZnO₄", "what_changes": "the central atom M", "about": "These values are gathered from the members' own records, and the series may have further members that aren't given here. A pair of members is compared in the methods that have both. The methods disagree on it if two put it in opposite orders, each by more than any stated margin, and it's otherwise too close to tell if one is within that margin. Signs are counted likewise. A percentage is null where the mean size is within the margin. Agreement between methods doesn't show that they're right.", "quantities": [{"quantity": "shift of the named atom's line from the free molecule's, in eV", "methods_and_checks": ["Plane-wave PAW DFT in VASP 6.6.1, as the difference of total energies with and without a core hole, corrected on a surface for the hole's periodic images. Each functional takes the same structure, which r²SCAN+rVV10 in our DFT code relaxed, mostly from a learned potential's proposal. Each element's binding energies are tied to one measured line, so the functionals' agreement on their size shows little, and it's their changes between members that test them. The runs have a frozen core, and on our test molecules r²SCAN's 2p shifts of Al, Si, P and S were on average 6 to 7% larger than all-electron PySCF's, by up to 0.6 eV, and some metals' were off by as large a share or more. A small shift whose initial- and final-state parts nearly cancel can be off by a larger one. A member with unlike atoms of an element gives the sort that its note names. Unless the quantity names an element, that atom can be of another element from one member to the next, as the one that binds comes first. Outside metals each face has its own zero, its vacuum level, so a change of binding energy between faces includes that of their potentials, and spectra wouldn't show it as it stands. Members can differ in their site and coverage, and their own records have the known errors."], "members": [{"member": "AlEt3", "note": "2p3/2 of Al in C4H10Al, bonded to 2 C, and to 2 O of the surface; counted from free AlEt3's Al bonded to 3 C; its sort is unchecked against measurements", "r²SCAN": -0.73, "HSE06": -0.75, "PBEsol": -0.82}, {"member": "GaEt3", "note": "2p3/2 of Ga in C4H10Ga, bonded to 2 C, and to 2 O of the surface; counted from free GaEt3's Ga bonded to 3 C; its sort is unchecked against measurements", "r²SCAN": -0.6, "HSE06": -0.57, "PBEsol": -0.63}, {"member": "InEt3", "note": "3d5/2 of In in C4H10In, bonded to 2 C, and to 2 O of the surface; counted from free InEt3's In bonded to 3 C; its sort is unchecked against measurements", "r²SCAN": 0.06, "HSE06": 0.11, "PBEsol": -0.08}], "agreement": {"margin": 0.1, "all methods": {"on_each_member's_sign": {"agree": 2, "disagree": 0, "too_close_to_tell": 1}, "on_each_pair's_order": {"agree": 3, "disagree": 0}}, "HSE06 against r²SCAN": {"on_each_member's_sign": {"agree": 2, "disagree": 0, "too_close_to_tell": 1}, "on_each_pair's_order": {"agree": 3, "disagree": 0}, "mean_difference": 0.02, "mean_absolute_difference_as_percent_of_the_mean_size": 7.2, "mean_absolute_difference_in_changes_between_members_as_percent_of_their_mean_size": 8.9}, "PBEsol against r²SCAN": {"on_each_member's_sign": {"agree": 2, "disagree": 0, "too_close_to_tell": 1}, "on_each_pair's_order": {"agree": 3, "disagree": 0}, "mean_difference": -0.0867, "mean_absolute_difference_as_percent_of_the_mean_size": 18.7, "mean_absolute_difference_in_changes_between_members_as_percent_of_their_mean_size": 13.9}}}, {"quantity": "C 1s binding energy from the clean face's vacuum level, in eV", "methods_and_checks": ["Plane-wave PAW DFT in VASP 6.6.1, as the difference of total energies with and without a core hole, corrected on a surface for the hole's periodic images. Each functional takes the same structure, which r²SCAN+rVV10 in our DFT code relaxed, mostly from a learned potential's proposal. Each element's binding energies are tied to one measured line, so the functionals' agreement on their size shows little, and it's their changes between members that test them. The runs have a frozen core, and on our test molecules r²SCAN's 2p shifts of Al, Si, P and S were on average 6 to 7% larger than all-electron PySCF's, by up to 0.6 eV, and some metals' were off by as large a share or more. A small shift whose initial- and final-state parts nearly cancel can be off by a larger one. A member with unlike atoms of an element gives the sort that its note names. Unless the quantity names an element, that atom can be of another element from one member to the next, as the one that binds comes first. Outside metals each face has its own zero, its vacuum level, so a change of binding energy between faces includes that of their potentials, and spectra wouldn't show it as it stands. Members can differ in their site and coverage, and their own records have the known errors."], "members": [{"member": "AlEt3", "note": "1s of C in C2H5, bonded to 2 H and C, and to Ga of the surface; its sort is unchecked against measurements", "r²SCAN": 289.73, "HSE06": 289.79, "PBEsol": 289.81}, {"member": "GaEt3", "note": "1s of C in C2H5, bonded to 2 H and C, and to Ga of the surface; its sort is unchecked against measurements", "r²SCAN": 289.42, "HSE06": 289.47, "PBEsol": 289.47}, {"member": "InEt3", "note": "1s of C in C2H5, bonded to 2 H and C, and to In of the surface; its sort is unchecked against measurements", "r²SCAN": 289.87, "HSE06": 289.98, "PBEsol": 289.93}], "agreement": {"margin": 0.1, "all methods": {"on_each_member's_sign": {"agree": 3, "disagree": 0}, "on_each_pair's_order": {"agree": 3, "disagree": 0}}, "HSE06 against r²SCAN": {"on_each_member's_sign": {"agree": 3, "disagree": 0}, "on_each_pair's_order": {"agree": 3, "disagree": 0}, "mean_difference": 0.0733, "mean_absolute_difference_as_percent_of_the_mean_size": 0.0, "mean_absolute_difference_in_changes_between_members_as_percent_of_their_mean_size": 13.3}, "PBEsol against r²SCAN": {"on_each_member's_sign": {"agree": 3, "disagree": 0}, "on_each_pair's_order": {"agree": 3, "disagree": 0}, "mean_difference": 0.0633, "mean_absolute_difference_as_percent_of_the_mean_size": 0.0, "mean_absolute_difference_in_changes_between_members_as_percent_of_their_mean_size": 6.7}}}, {"quantity": "shift from the substrate's own line, of a surface atom that the species has changed, in eV", "methods_and_checks": ["Plane-wave PAW DFT in VASP 6.6.1, as the difference of total energies with and without a core hole, corrected on a surface for the hole's periodic images. Each functional takes the same structure, which r²SCAN+rVV10 in our DFT code relaxed, mostly from a learned potential's proposal. Each element's binding energies are tied to one measured line, so the functionals' agreement on their size shows little, and it's their changes between members that test them. The runs have a frozen core, and on our test molecules r²SCAN's 2p shifts of Al, Si, P and S were on average 6 to 7% larger than all-electron PySCF's, by up to 0.6 eV, and some metals' were off by as large a share or more. A small shift whose initial- and final-state parts nearly cancel can be off by a larger one. A member with unlike atoms of an element gives the sort that its note names. Unless the quantity names an element, that atom can be of another element from one member to the next, as the one that binds comes first. Outside metals each face has its own zero, its vacuum level, so a change of binding energy between faces includes that of their potentials, and spectra wouldn't show it as it stands. Members can differ in their site and coverage, and their own records have the known errors."], "members": [{"member": "AlEt3", "note": "1s of surface O bonded to Ga and Zn, and to Al of the species; its sort is unchecked against measurements", "r²SCAN": -0.12, "HSE06": -0.18, "PBEsol": -0.1}, {"member": "GaEt3", "note": "1s of surface O bonded to 3 Zn, and to Ga of the species; its sort is unchecked against measurements", "r²SCAN": -0.01, "HSE06": -0.09, "PBEsol": 0.11}, {"member": "InEt3", "note": "3d5/2 of surface In bonded to 3 O, and to C of the species; its sort is unchecked against measurements", "r²SCAN": -0.02, "HSE06": -0.06, "PBEsol": 0.03}], "agreement": {"margin": 0.1, "all methods": {"on_each_member's_sign": {"agree": 0, "disagree": 0, "too_close_to_tell": 3}, "on_each_pair's_order": {"agree": 0, "disagree": 0, "too_close_to_tell": 3}}, "HSE06 against r²SCAN": {"on_each_member's_sign": {"agree": 1, "disagree": 0, "too_close_to_tell": 2}, "on_each_pair's_order": {"agree": 0, "disagree": 0, "too_close_to_tell": 3}, "mean_difference": -0.06, "mean_absolute_difference_as_percent_of_the_mean_size": null, "mean_absolute_difference_in_changes_between_members_as_percent_of_their_mean_size": null}, "PBEsol against r²SCAN": {"on_each_member's_sign": {"agree": 0, "disagree": 0, "too_close_to_tell": 3}, "on_each_pair's_order": {"agree": 1, "disagree": 0, "too_close_to_tell": 2}, "mean_difference": 0.0633, "mean_absolute_difference_as_percent_of_the_mean_size": null, "mean_absolute_difference_in_changes_between_members_as_percent_of_their_mean_size": null}}}]}